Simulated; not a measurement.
{"formula": "LiLaW2O8", "space_group": "P-1", "property": "spin–orbit splittings at the band edges", "method": {"name": "r²SCAN with spin–orbit coupling", "program": "dft", "known_error": "In our tests on 11 semiconductors with no atom heavier than tellurium, r²SCAN's split-off energies were typically 5% under the measured ones (in Carrier and Wei, arXiv:cond-mat/0403409), while its gaps are usually too narrow, and its spin splittings have had only one test against measurement (Sakano et al., arXiv:1205.3005)."}, "notes": ["The bands, and so the gap, were made self-consistent with spin–orbit coupling, with no atom moved.", "The crystal has an inversion, which with time reversal keeps every level twofold, so no band's spins are split.", "Coordinates of k are in the reciprocal axes of the conventional cell.", "The remaining notes are on the crystal's structure and ground state.", "In a wide-gap oxide of Ti, V, Nb, Ta, Mo or W, the gap in r²SCAN is typically 0 to 15% below the measured edge of absorption, by our tests."], "structure": {"cell": {"a": 7.134, "b": 7.401, "c": 7.599, "alpha": 114.19, "beta": 115.54, "gamma": 91.03}, "sites": [["Li", "2i", 0.2549, 0.1711, 0.0014], ["La", "2i", 0.1834, 0.7868, 0.4579], ["W", "2i", 0.2554, 0.7931, 0.0237], ["W", "2i", 0.3575, 0.4014, 0.7175], ["O", "2i", 0.0385, 0.802, 0.0847], ["O", "2i", 0.1404, 0.493, 0.8049], ["O", "2i", 0.1823, 0.1487, 0.5711], ["O", "2i", 0.1808, 0.8658, 0.8102], ["O", "2i", 0.2945, 0.4875, 0.5204], ["O", "2i", 0.3854, 0.6691, 0.2534], ["O", "2i", 0.4417, 0.0305, 0.2446], ["O", "2i", 0.485, 0.3277, 0.013]], "relaxed_in": "r²SCAN", "starting_structure": "a calculated one from the Materials Project"}, "values": {"r²SCAN_gap_without_the_coupling_eV": 3.99, "r²SCAN_gap_with_the_coupling_eV": 3.95, "valence_top_at": "near k = (−0.46, 0.06, 0.35)", "conduction_bottom_at": "near k = (0.17, −0.25, 0.42)", "valence_spin_splitting_meV": 0, "valence_spin_splitting_coefficient_α_eV_Å": 0, "conduction_spin_splitting_meV": 0, "conduction_spin_splitting_coefficient_α_eV_Å": 0}, "ground_state": {"method": "r²SCAN", "program": "dft", "energy_above_hull_meV_per_atom": 0, "magnetic_order": "none"}, "notes_on_the_results": {"notes": ["Without the coupling, neither edge is a threefold level that lies clear of the other bands, so no split-off energy is given."]}, "run_times": {"this_property": ["r²SCAN+SOC single point with band energies (24 atoms, 36 k-points, with a search for the band edges over many further k-points): 37 s on 16 vCPUs (Intel Xeon)."]}}